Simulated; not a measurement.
{"step": "SiH2I2* → SiHI2* + H*", "covered_by": "Ir*, 30 in the cell, or 19.1 a nm²", "face": "IrSi(011)", "about": "Part of a network of reactions for the thermal atomic layer deposition of IrSi on itself. The slab was cut from the crystal at rev-vdW-DF2's lattice (a = 5.556, b = 3.295, c = 6.265 Å), and is 7.4 Å thick, with its lowest 50% of atoms held and Si outermost. In rev-vdW-DF2 it had the lowest surface energy, by only 1 to 3%, of 38 endings of 9 low-index faces that aren't polar, each in its smallest cell, at chemical potentials midway between those of the film's equilibria with its two neighbouring solids. In rev-vdW-DF2's tests of this slab with Cl, CO and an adatom, a finer k-mesh than the energies' moved an energy of adsorption by up to 0.03 eV (1.6%), and more held layers by 0.07 eV (4.1%), where the percentages are of those energies' mean size.", "method": "Plane-wave PAW DFT in our DFT code. rev-vdW-DF2 made the structures and vibrations, from starts that learned potentials proposed, and r²SCAN+rVV10, optB88-vdW and RPBE are single points on those structures. optB88-vdW is close kin to rev-vdW-DF2, so their agreement shows little. RPBE has no dispersion, so it binds large fragments too weakly, to the slab and to each other. A star marks what is adsorbed. Energies are electronic, with no zero-point energy unless they say so. PET-MAD ran with D3 dispersion. The slab is Ir48Si48, with its lowest 48 atoms held, in a cell of 1.57 nm² by 27.5 Å, with a dipole correction. Its k-mesh is 2×2 shifted for structures and 2×2 shifted for energies, which are extrapolated from a Gaussian smearing of 0.2 eV. Each energy had a search for lower electronic states. rev-vdW-DF2's also tested for a magnet, and the other methods have spin only where it found one. In a bond or a structure the slab's atoms are marked (s) and the layer's (l), and z is from the slab's highest atom under the layer alone. Atoms count as bonded within 1.22 times the sum of their covalent radii plus 0.1 Å, and hollows of different stacking aren't told apart. Wavenumbers are with the slab held still, so by the reduced mass the stretch of a bond to one of its atoms is too low, by up to about half where that atom is much the lighter. The layer is held still too, so the stretch of a heavy atom's bond to one of its light atoms can be several times too low. The layer serves as the surface. Its atoms stay near their places in the lowest arrangement found in which all touch the slab, and none of the slab's moves by over about 1.8 Å. Each energy is taken against that layer alone. Whatever the equation names is added to the whole layer. Whether such a layer would form, or last at a process's temperature, isn't tested here. Each reactant and product is at its lowest found, in a cell of its own with the whole layer. But SiH2I2* was sought by landing the free molecule, so a lower form may lie behind a barrier. A path may pass through such a form, and the values still count from the given one.", "the_layer_alone_in_rev-vdW-DF2": {"copies_by_their_bonds": {"Ir to 1 Si": 10, "Ir to 1 Ir and 2 Si": 6, "no bond to the slab": 4, "Ir to 1 Ir": 2, "Ir to 1 Ir and 1 Si": 2, "Ir to 2 Ir and 1 Si": 2, "Ir to 4 Ir and 2 Si": 2, "Ir to 4 Ir and 3 Si": 2}, "contacts_of_bonding_length_between_copies": {"Ir–Ir": 92}}, "search": "The learned potential PET-MAD began 18 scans and 40 guesses with the bonds half made, and refined the lowest. DFT tried 3 of its lowest paths, and a lower one may exist. Moves between sites are taken to be faster than the step.", "known_errors": ["Against 15 barriers of small molecules on Ru, Rh, Ir and NiAl, derived from measurements (three are those of functionals that match molecular beams, one of them RPBE), the mean absolute error was 0.41 eV (46% of the mean size) in rev-vdW-DF2, 0.50 (55%) in r²SCAN+rVV10, 0.35 (39%) in optB88-vdW and 0.16 (18%) in RPBE. On average rev-vdW-DF2 put the 7 from the gas 0.56 eV (77%) too low, the 5 splittings on the surface 0.29 eV (31%) too low and the 3 recombinations 0.28 eV (22%) too high. In rev-vdW-DF2, 29 differences between them of over 0.2 eV (0.87 on average) were 58% off, and 86% had the right sign. So rev-vdW-DF2 missed our pass mark (0.2 eV and 25%, with differences under 50% off and 85% right in sign). RPBE met it. Trends between faces are barely tested. No measured case had a halogen, a precursor or a large ligand, or was on Mo or a silicide.", "That check is of clean faces. Among spectators only two values were checked, water's binding among O on Ru and CO's barrier to burning among O on Rh (with 0.44 of a layer, against the measured 0.5), and the mean absolute error was 0.18 eV (20% of the mean size) in rev-vdW-DF2, 0.33 (37%) in r²SCAN+rVV10, 0.18 (21%) in optB88-vdW and 0.27 (30%) in RPBE. These are too few for a pass.", "A lower arrangement may exist. A fragment that is no step's reactant has seldom had such a start.", "Of 161 random states and tops on covered faces, a search twice as long from another seed found one lower by over 0.1 eV for 29 (18%), by 1.12 eV at most, and only a higher one for 25. It found one for 1 of the 2 that had none.", "In 14 random cases with no spin in the narrower cells, VASP's r²SCAN+rVV10 gave the saddles' heights over their two ends within 0.008 eV of this program's on average (1.0% of their mean size), and 0.04 eV at worst."], "outcome": "The top is a saddle that was converged on DFT's forces, with a negative curvature along its mode. DFT relaxations from its two sides gave the structures before and after it. Those could stop at 0.05 eV/Å, so either may be a shelf and no true minimum.", "top_above_the_reactants_eV": {"covered": {"rev-vdW-DF2": 0.24, "r²SCAN+rVV10": 0.29, "optB88-vdW": 0.27, "RPBE": 0.26, "range": "0.05 eV, 19% of their mean size (0.05 eV without RPBE)"}}, "top_above_the_free_molecule_eV": {"covered": {"rev-vdW-DF2": -1.37, "r²SCAN+rVV10": -1.55, "optB88-vdW": -1.33, "RPBE": -0.19, "range": "1.36 eV, 123% of their mean size (0.22 eV without RPBE)", "signs": "agree"}, "clean": {"rev-vdW-DF2": -0.73, "r²SCAN+rVV10": -0.83, "optB88-vdW": -0.72, "RPBE": 0.25}}, "top_above_the_products_eV": {"covered": {"rev-vdW-DF2": 2.14, "r²SCAN+rVV10": 2.27, "optB88-vdW": 2.13, "RPBE": 2.03, "range": "0.24 eV, 11% of their mean size (0.14 eV without RPBE)"}}, "reaction_energy_eV": {"covered": {"rev-vdW-DF2": -1.9, "r²SCAN+rVV10": -1.98, "optB88-vdW": -1.86, "RPBE": -1.77, "range": "0.21 eV, 11% of their mean size (0.12 eV without RPBE)", "signs": "agree"}}, "rise_of_the_top_from_the_clean_face_eV": {"rev-vdW-DF2": -0.64, "r²SCAN+rVV10": -0.72, "optB88-vdW": -0.61, "RPBE": -0.45, "range": "0.27 eV, 45% of their mean size (0.11 eV without RPBE)", "signs": "agree"}, "rates": {"about": "By transition-state theory, at kT/h over the highest in free energy of the top and the two sides, with no tunnelling, diffusion or count of equivalent paths. Where two fragments meet, a constant is per site, and is to be multiplied by both coverages. The adsorbate's atoms vibrate harmonically on a rigid slab, with imaginary modes and those under 50 cm⁻¹ raised to that, which understates the entropy of what is loosely bound. They leave out the layer's own vibrations and the entropy of its arrangements.", "°C": [200, 300, 400], "forward": {"rev-vdW-DF2_zero_point_change_to_the_top_eV": -0.06, "rev-vdW-DF2_prefactor_over_the_top_at_300_°C_per_s": "2.2e+12", "log10_rate_constant_per_s": {"rev-vdW-DF2": [10.5, 10.8, 11.1], "r²SCAN+rVV10": [9.9, 10.3, 10.6], "optB88-vdW": [10.1, 10.5, 10.8], "RPBE": [10.3, 10.6, 10.9], "range": [0.6, 0.5, 0.5], "range_without_RPBE": [0.6, 0.5, 0.5]}}, "backward": {"rev-vdW-DF2_zero_point_change_to_the_top_eV": -0.03, "rev-vdW-DF2_prefactor_over_the_top_at_300_°C_per_s": "2.8e+12", "log10_rate_constant_per_s": {"rev-vdW-DF2": [-9.9, -6.0, -3.3], "r²SCAN+rVV10": [-11.4, -7.2, -4.3], "optB88-vdW": [-9.9, -6.0, -3.3], "RPBE": [-8.8, -5.1, -2.5], "range": [2.6, 2.1, 1.8], "range_without_RPBE": [1.5, 1.2, 1.0]}}, "from_the_gas": {"about": "Of an ideal gas that is trapped at every collision, and then either leaves or takes this step, on 15 sites a nm².", "collisions_per_site_and_s_at_10_Pa": [4800.0, 4400.0, 4000.0], "log10_chance_per_collision": {"rev-vdW-DF2": [0.0, 0.0, 0.0], "r²SCAN+rVV10": [0.0, 0.0, 0.0], "optB88-vdW": [0.0, 0.0, 0.0], "RPBE": [-2.7, -3.0, -3.2], "range": [2.7, 3.0, 3.2], "range_without_RPBE": [0.0, 0.0, 0.0]}}}, "in_rev-vdW-DF2": {"apart": {"SiH2I2*": "I to 1 Ir (×2)", "H*": "H to 1 Ir", "SiHI2*": "I to 1 Ir (×2); Si to 1 Ir"}, "along_the_path": {"before": {"eV_against_the_top_on_the_structures_mesh": -0.04, "parting_Si2–H4_Å": 1.49, "bonded": "I to 1 Ir (×2)"}, "top": {"eV_against_the_top_on_the_structures_mesh": 0.0, "parting_Si2–H4_Å": 1.6, "bonded": "I to 1 Ir (×2); H to 1 Ir"}, "after": {"eV_against_the_top_on_the_structures_mesh": -1.62, "parting_Si2–H4_Å": 2.36, "bonded": "I to 1 Ir (×2); Si to 1 Ir; H to 1 Ir"}}, "at_the_top": {"bonds_to_the_slab_Å": {"I1–Ir(l)": [2.69], "H4–Ir(l)": [1.87], "I5–Ir(l)": [2.68]}, "own_bonds_Å": {"I1–Si2": 2.53, "Si2–H3": 1.5, "Si2–H4": 1.6, "Si2–I5": 2.54}, "bader_charge_e": 0.33, "bader_charges_e": {"I1": -0.22, "Si2": 1.81, "H3": -0.61, "H4": -0.44, "I5": -0.21}, "work_function_eV": {"the_layer_alone": 5.57, "with_it": 4.69}, "wavenumbers_cm-1": "19 22 46 62 85 99 107 237 307 440 544 624 869 1326 2080", "structure_Å": "I1 0.00 0.00 5.31; Si2 0.80 2.40 5.17; H3 0.48 2.99 6.51; H4 0.17 3.01 3.84; I5 3.34 2.62 5.09; Ir(l) -0.08 -0.39 2.65; Ir(l) -0.20 2.22 2.19; Ir(l) 4.11 3.21 2.59"}}, "notes": ["SiH2I2* is taken as it lands from the gas, with no full bond from its Si to the slab. A form with one may be much lower, and may be the one in which it lands on another face."], "doubts": ["Some of these results are doubtful; see the notes after them."], "notes_on_the_results": {"doubts": ["On PET-MAD 86 of 112 starts of SiH2I2* broke up, so it may split as it lands. Its state is only the lowest that stayed whole.", "SiHI2* moves an atom of the slab or the layer by 0.78 Å, so it doesn't simply lie on the face as that was cut.", "In rev-vdW-DF2 2 of 5 starts of SiHI2* didn't stay as they were. The lowest of those became SiI2* + H*, 0.01 eV above the given state, which may be short-lived.", "On a rigid slab the saddle has no imaginary mode, so its lowest one is left out of the rates.", "The top moves an atom of the slab or the layer by 0.76 Å, so it doesn't simply lie on the face as that was cut."]}, "run_times": ["a search for a fragment's layers with the learned potential PET-MAD (132 atoms): 4,849 s on 16 vCPUs (AMD EPYC).", "anneals by molecular dynamics, and relaxations with a learned potential, and not DFT (126 atoms): 136 s on one shared H100.", "relaxations with a learned potential, and not DFT (126 atoms): 2 s on one shared H100.", "rev-vdW-DF2 relaxation of a slab in our DFT code, 5 runs (126 atoms): 438 to 928 s each on 16 vCPUs (AMD EPYC, Intel Xeon).", "rev-vdW-DF2 single point on a slab in our DFT code, with a search for lower electronic states, 4 runs (126 to 131 atoms): 56 to 1,202 s each on 16 vCPUs (AMD EPYC, Intel Xeon).", "a search for a fragment's poses with the learned potential PET-MAD (131 atoms): 1,801 s on 16 vCPUs (Intel Xeon).", "a search for a step's saddles with the learned potential PET-MAD (131 atoms): 1,417 s on 16 vCPUs (AMD EPYC).", "rev-vdW-DF2 search for a saddle and its ends in our DFT code, with the learned potential PET-MAD choosing the steps (131 atoms): 8,106 s on 16 vCPUs (Intel Xeon).", "r²SCAN+rVV10 single point on a slab in our DFT code, with a search for lower electronic states, 2 runs (126 to 131 atoms): 240 to 1,018 s each on 16 vCPUs (AMD EPYC, Intel Xeon).", "optB88-vdW single point on a slab in our DFT code, with a search for lower electronic states, 2 runs (126 to 131 atoms): 52 to 73 s each on 16 vCPUs (AMD EPYC).", "RPBE single point on a slab in our DFT code, with a search for lower electronic states, 2 runs (126 to 131 atoms): 93 to 150 s each on 16 vCPUs (Intel Xeon).", "rev-vdW-DF2 force constants of an adsorbate by finite differences in our DFT code (131 atoms): 1,318 s on 16 vCPUs (Intel Xeon)."]}